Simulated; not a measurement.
{"formula": "Ca(OH)2", "space_group": "C2/c", "property": "spin–orbit splittings at the band edges", "method": {"name": "r²SCAN with spin–orbit coupling", "program": "dft", "known_error": "In our tests on 11 semiconductors with no atom heavier than tellurium, r²SCAN's split-off energies were typically 5% under the measured ones (in Carrier and Wei, arXiv:cond-mat/0403409), while its gaps are usually too narrow, and its spin splittings have had only one test against measurement (Sakano et al., arXiv:1205.3005)."}, "notes": ["The bands, and so the gap, were made self-consistent with spin–orbit coupling, with no atom moved.", "The crystal has an inversion, which with time reversal keeps every level twofold, so no band's spins are split.", "The remaining notes are on the crystal's structure and ground state.", "The gap in r²SCAN is typically 20 to 30% too narrow, by our tests."], "structure": {"cell": {"a": 9.551, "b": 7.06, "c": 6.177, "beta": 111.8}, "sites": [["Ca", "8f", 0.183, 0.1305, 0.2169], ["O", "8f", 0.0994, 0.171, 0.527], ["O", "8f", 0.1576, 0.4097, 0.9974], ["H", "8f", 0.0418, 0.2512, 0.5905], ["H", "8f", 0.0824, 0.4954, 0.4253]], "relaxed_in": "r²SCAN", "starting_structure": "a calculated one from the Open Quantum Materials Database"}, "values": {"r²SCAN_gap_without_the_coupling_eV": 5.14, "r²SCAN_gap_with_the_coupling_eV": 5.14, "valence_top_at": "Γ", "conduction_bottom_at": "Γ", "valence_spin_splitting_meV": 0, "valence_spin_splitting_coefficient_α_eV_Å": 0, "conduction_spin_splitting_meV": 0, "conduction_spin_splitting_coefficient_α_eV_Å": 0}, "ground_state": {"method": "r²SCAN", "program": "dft", "energy_above_hull_meV_per_atom": 20, "magnetic_order": "none"}, "notes_on_the_results": {"notes": ["Without the coupling, neither edge is a threefold level that lies clear of the other bands, so no split-off energy is given.", "The remaining notes are on the crystal's structure and ground state.", "The crystal lies 20 meV per atom above another structure of this formula, a measured one (COD 1001769) in space group P-3m1."]}, "run_times": {"this_property": ["r²SCAN+SOC single point with band energies (20 atoms, 48 k-points, with a search for the band edges over many further k-points): 10 s on 16 vCPUs (AMD EPYC)."]}}